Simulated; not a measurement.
{"formula": "CaW(PO4)2", "space_group": "C2/m", "property": "lattice thermal conductivity", "of": {"temperature_K": 300}, "method": {"name": "harmonic phonons by finite displacements in r²SCAN+U", "program": "Our DFT code for the forces and phonopy 4.13 for the interpolation, with our own scripts for the force constants and sums", "known_error": "In our tests of r²SCAN, 11 of 136 crystals with a measured structure had an imaginary mode, and in 7 crystals whose lowest mode was at 20i to 73i cm⁻¹, VASP's lay within 9 cm⁻¹ of it."}, "notes": ["Its magnetic state has less symmetry than its space group, as has any distortion that comes with it, which can split modes, and where it makes two kinds of one named point, the softer is listed.", "Wavevectors q are in the reciprocal axes of the conventional cell.", "The values leave out spin–orbit coupling.", "The remaining notes are on the crystal's structure and ground state.", "The gap in r²SCAN+U may be too narrow, but a U on Mo or W can also open a gap in a crystal that is really a metal.", "The magnetic orders were compared without spin–orbit coupling, which is strong on W, and can change which is lowest.", "r²SCAN+U can choose the wrong magnetic order, or give one to a crystal that really has none."], "caution": "The crystal's structure or ground state is in some doubt; see the notes after the results.", "values": {"conductivity_W_per_m_K": null}, "structure": {"cell": {"a": 7.986, "b": 5.323, "c": 7.121, "beta": 91.7}, "sites": [["Ca", "2a", 0, 0, 0], ["W", "2c", 0, 0, 0.5], ["P", "4i", 0.3624, 0, 0.731], ["O", "4i", 0.2431, 0, 0.5558], ["O", "4i", 0.2803, 0, 0.917], ["O", "8j", 0.0273, 0.2601, 0.2859]], "relaxed_in": "r²SCAN+U (U = 3 eV on W)", "starting_structure": "a guess, made by putting other elements into a known structure and scaling its cell"}, "ground_state": {"method": "r²SCAN+U", "program": "our DFT code", "energy_above_hull_meV_per_atom": 5, "magnetic_order": "antiferromagnetic"}, "notes_on_the_results": {"notes": ["No conductivity was calculated, since the Boltzmann equation needs every phonon to be real.", "There are imaginary modes at 4 of the 8 wavevectors that were calculated. The lowest calculated mode is 211i cm⁻¹ at the zone-boundary point q = (1, 0, 0). It has 100% of its kinetic energy on O. O moves furthest. So the crystal would distort at 0 K, unless zero-point motion prevents it. Heat can make such a structure stable, which harmonic phonons can't show.", "The remaining notes are on the crystal's structure and ground state.", "The lowest calculated mixture of competing phases rests on the fitted energy of W, with which that metal's compounds are usually off by 0.1 eV for each of its atoms, and seldom by over 0.3. Alloys and other metal-rich compounds of W are left out in r²SCAN+U, and one of them might lower the mixture."]}, "run_times": {"this_property": ["Our DFT code, r²SCAN+U single point, 178 runs (spin-polarised): from 18 s (24 atoms, 96 k-points) to 1.9 min (48 atoms, 48 k-points) on 16 vCPUs (AMD EPYC), summing to 2.8 h.", "Our DFT code, PBEsol+U single point, 3 runs (24 atoms, spin-polarised): from 9 s (45 k-points) to 20 s (160 k-points) on 16 vCPUs (AMD EPYC), summing to 39 s.", "Our DFT code, PBEsol+U single point, 2 runs (24 atoms, 24 k-points, spin-polarised, light settings): 11 to 14 s each on 4 vCPUs (AMD EPYC).", "Our DFT code, PBEsol+U search for the lowest filling of the orbitals, 2 runs (24 atoms, 12 k-points, spin-polarised, light settings): 11 to 51 s each on 4 vCPUs (AMD EPYC).", "Our DFT code, PBEsol+U relaxation (24 atoms, 45 k-points, spin-polarised, 7 steps): 20 s on 16 vCPUs (AMD EPYC).", "Our DFT code, PBEsol+U single point with band energies, 3 runs (24 atoms, 160 k-points, spin-polarised): from 22 s (bands at 30 k-points) to 40 s (bands at 146 k-points) on 16 vCPUs (AMD EPYC), summing to 86 s.", "Our DFT code, PBEsol+U DFPT permittivity and Born charges with their ground state (24 atoms, 54 k-points, further k-points of its own for the field's response, spin-polarised): 2.5 min on 16 vCPUs (AMD EPYC).", "phonopy, phonon spectrum and thermal properties from given force constants (12 atoms): 7 s on 4 vCPUs (AMD EPYC).", "phonopy, phonon density of states from given force constants (12 atoms): 4 s on 4 vCPUs (AMD EPYC).", "Together these used 46 vCPU-hours."]}}